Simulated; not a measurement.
{"formula": "Na2Ru(OH)6", "space_group": "P-3", "property": "one free layer's structure and bands, and the energy to peel it off the crystal", "method": {"name": "r²SCAN+rVV10, with HSE06 for the gap that is marked so", "program": "dft", "known_error": "Layers with moments or a Hubbard U are all but untested against measurement, and in our tests of r²SCAN+rVV10 on others its exfoliation energies lay within the wide scatter of measurements for three crystals and 35% under the one measurement for a fourth, the gaps of 11 monolayers were on average a fifth narrower than tunnelling spectra give on a substrate (which itself narrows them), and the ionisation energies of three dichalcogenides were within 0.15 eV of the usual values on a substrate, so that with the narrow gaps their affinities came out 0.4 to 0.6 eV too large, while wide-gap BN's ionisation energy was 1.5 eV too small. Those tests were all without HSE06."}, "notes": ["Energies are for each Å² that the layer has in the crystal.", "The layers touch through hydrogen atoms and may be held by hydrogen bonds, which hold none of the crystals in our tests.", "The gap is called direct or indirect in the zone of the layer's magnetic cell.", "X lies along the layer's a, and Y along its b.", "The layer's values leave out spin–orbit coupling.", "The free layer keeps the order of spins that it has within the crystal, and no other was tried.", "The shortest contact between the crystal's layers is H–H.", "The layer was relaxed with about 14 Å of vacuum between its images, keeping its symmetry, and wasn't tested for distortions or unstable vibrations. Its cell is converged to about 0.3% by its stress, with any steps made between relaxations in fixed cells.", "The space group and the ground state are the bulk crystal's, as are the sizes of the errors in the later notes, though their warnings about the method hold for the layer too.", "The remaining notes are on the crystal's structure and ground state.", "Without a U, the gap in r²SCAN+rVV10 of a compound with moments on an open d shell can be several times too narrow.", "r²SCAN+rVV10 can choose the wrong magnetic order, or give one to a crystal that really has none."], "caution": "Some of these results are doubtful; see the notes after them.", "values": {"exfoliation_energy_meV_per_Å2": 30.7, "exfoliation_energy_meV_per_atom": 60, "exfoliation_energy_without_relaxing_the_layer_meV_per_Å2": 38.0, "exfoliation_energy_from_a_better_stacking_meV_per_Å2": 33.7, "layer_band_gap_eV": 1.07, "layer_gap_is_direct": null, "layer_least_direct_gap_eV": 1.08, "layer_least_direct_gap_at": "Y", "layer_band_gap_hse06_eV": 2.75, "layer_ionisation_energy_eV": 4.25, "layer_electron_affinity_eV": 3.18, "layer_magnetic_order": "antiferromagnetic", "layer_thickness_between_outermost_nuclei_Å": 3.97, "layer_strain_when_freed_percent": {"least": -5.5, "greatest": -0.2}, "layer_spacing_in_the_crystal_Å": 4.52, "shortest_contact_between_layers_Å": 1.83}, "structure": {"free_layer": {"layer_group_in_its_standard_setting": "p-1", "cell": {"a": 5.789, "b": 9.494, "gamma": 90.09}, "columns": ["element", "x", "y", "height_Å", "moment_within_its_sphere_μB"], "atoms": [["Na", 0.0001, 0.6578, -0.465, 0.0], ["Na", 0.5001, 0.1578, -0.465, 0.0], ["Na", 0.4999, 0.8422, 0.465, 0.0], ["Na", 0.9999, 0.3422, 0.465, 0.0], ["Ru", 0.0, 0.0, 0.0, 1.19], ["Ru", 0.5, 0.5, 0.0, -1.19], ["O", 0.2276, 0.4785, -1.193, -0.03], ["O", 0.7276, 0.9785, -1.193, 0.03], ["O", 0.1164, 0.1593, -1.128, 0.02], ["O", 0.6164, 0.6593, -1.128, -0.02], ["O", 0.1844, 0.8642, -1.105, 0.02], ["O", 0.6844, 0.3642, -1.105, -0.02], ["O", 0.3156, 0.6358, 1.105, -0.02], ["O", 0.8156, 0.1358, 1.105, 0.02], ["O", 0.3836, 0.3407, 1.128, -0.02], ["O", 0.8836, 0.8407, 1.128, 0.02], ["O", 0.2725, 0.0215, 1.193, 0.03], ["O", 0.7724, 0.5215, 1.193, -0.03], ["H", 0.1949, 0.9051, -1.985, 0.0], ["H", 0.6949, 0.4051, -1.985, 0.0], ["H", 0.4874, 0.6851, -1.688, 0.0], ["H", 0.9874, 0.185, -1.688, 0.0], ["H", 0.2304, 0.387, -1.615, 0.0], ["H", 0.7304, 0.887, -1.615, 0.0], ["H", 0.2696, 0.113, 1.615, 0.0], ["H", 0.7696, 0.613, 1.615, 0.0], ["H", 0.0126, 0.815, 1.688, 0.0], ["H", 0.5126, 0.315, 1.688, 0.0], ["H", 0.3051, 0.5949, 1.985, 0.0], ["H", 0.8051, 0.0949, 1.985, 0.0]], "relaxed_in": "r²SCAN+rVV10"}, "bulk_crystal": {"cell": {"a": 5.801, "c": 4.518}, "sites": [["Na", "2d", "1/3", "2/3", 0.0484], ["Ru", "1a", 0, 0, 0], ["O", "6g", 0.0174, 0.2993, 0.7581], ["H", "6g", 0.1287, 0.3286, 0.5847]], "relaxed_in": "r²SCAN+rVV10", "starting_structure": "a calculated one, made by putting other elements into a structure from the Materials Project or the Crystallography Open Database and relaxing it with the learned potential PET-OMat"}}, "ground_state": {"method": "r²SCAN+rVV10", "program": "dft", "energy_above_hull_meV_per_atom": 11, "magnetic_order": "antiferromagnetic"}, "notes_on_the_results": {"notes": ["The layer changes its shape when it's freed, with atoms moving by up to 0.5 Å.", "By an estimate from runs of rigid layers, whose atoms were then relaxed, the crystal would gain 3.1 meV/Å² by sliding its layers to another stacking.", "The layer's gap comes out indirect, with its valence top at Y and its conduction bottom at Γ, but by under 0.1 eV, too little for the method to settle.", "In HSE06, by the DFT code, at the same positions and without spin–orbit coupling, the layer's gap is 2.75 eV. The crystal's gap in HSE06 is 2.28 eV.", "The cell given is the layer's magnetic one, with 2 times the area of its chemical cell.", "The remaining notes are on the crystal's structure and ground state.", "The ground state leaves out spin–orbit coupling, which is strong on Ru, and can change or remove the moments, and with them the order and any gap."]}, "run_times": {"this_property": ["r²SCAN+rVV10 single point, 14 runs (30 atoms, spin-polarised): from 12 s (12 k-points, cell with vacuum) to 75 s (144 k-points) on 16 vCPUs (Intel Xeon), summing to 9.2 min.", "r²SCAN+rVV10 relaxation in a fixed cell, 14 runs (30 atoms, spin-polarised): from 22 s (18 k-points, cell with vacuum, 7 steps) to 1.8 min (18 k-points, cell with vacuum, 15 steps) on 16 vCPUs, summing to 12 min.", "r²SCAN+rVV10 single point with band energies, 2 runs (30 atoms, 12 k-points, spin-polarised, cell with vacuum): 29 s (bands at 32 k-points) and 54 s (bands at 45 k-points) on 16 vCPUs (Intel Xeon).", "HSE06 single point with band energies (30 atoms, 6 k-points, bands at 1 k-point, spin-polarised, cell with vacuum): 25 s on 32 vCPUs (Intel Xeon).", "HSE06 single point with band energies (30 atoms, 36 k-points, bands at 3 k-points, spin-polarised): 1.9 min on 16 vCPUs (Intel Xeon).", "Together these used 6.8 vCPU-hours."]}}